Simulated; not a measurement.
{"formula": "Sc2ZrSe4", "space_group": "C2/m", "property": "band gap", "method": {"name": "HSE06, without phonons or spin–orbit coupling", "program": "dft", "known_error": "In our tests HSE06 closed several narrow gaps, of up to 0.3 eV, and an optical one of 0.75 eV. A zero can also be false where the real crystal has a lower symmetry."}, "notes": ["The calculation keeps the crystal's symmetry, so it could miss a gap that needs orbitals or charges to order, or atoms to pair."], "structure": {"cell": {"a": 14.167, "b": 3.863, "c": 6.786, "beta": 118.3}, "sites": [["Sc", "4i", 0.254, 0, 0.2364], ["Zr", "2a", 0, 0, 0], ["Se", "4i", 0.122, 0, 0.7913], ["Se", "4i", 0.371, 0, 0.7061]], "relaxed_in": "r²SCAN", "starting_structure": "a calculated one from the Alexandria database"}, "values": {"band_gap_eV": 0.0}, "ground_state": {"method": "r²SCAN", "program": "dft", "energy_above_hull_meV_per_atom": 60, "band_gap_eV": 0.0, "magnetic_order": "none"}, "notes_on_the_results": {"notes": ["The valence and conduction bands overlap, by at least 0.19 eV."]}, "run_times": {"this_property": ["HSE06 single point with band energies (7 atoms, 108 k-points, bands at 6 k-points): 21 s on 16 vCPUs (AMD EPYC)."]}}